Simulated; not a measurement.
{"material": "amorphous Zn₆₃Hf₂₈Ga₉ oxide", "family": "amorphous oxide semiconductors", "design": {"base": "Zn", "second": "Hf", "second_percent": 28, "third": "Ga", "third_percent": 9, "fourth": null, "fourth_percent": 0}, "nominal_atomic_percent": {"Ga": 3.87, "Hf": 12.04, "O": 56.99, "Zn": 27.1}, "method": "The learned potential PET-MAD-S 1.6 cooled 6 melts of about 100 atoms (starting temperature 3600 to 4200 K) at 80 to 93 K/ps, with its pressure corrected to DFT's, to 45% of their starting temperature, and then to 300 K in a few ps. r²SCAN+rVV10 then relaxed each glass's atoms and volume at 0 K. Springs kept the hot anions from pairing. So fast a quench leaves more disorder than a real glass has, and the composition may really crystallise or unmix. VASP then calculated the cells in r²SCAN+rVV10 at one k-point, without spin. A cell counts as relaxed if no force is over 0.15 eV/Å. A learned potential proposes how the ions follow a strain or a field, and directions in which it slides are pinned. That can leave one cell's modulus a fifth too high. The moduli are Voigt's averages, an upper bound. Neighbours are counted within 1.32 times the cation's usual distance to its three nearest anions, and their means are over the cations. The mean bond length averages each kind of bond's median. The formation energy is from the elements' crystals and molecules, whose runs had their own cutoff and k-meshes, with no correction. The electrons' responses are plain r²SCAN's. ε∞ is from our DFT code, by perturbation theory on a 3×3×3 mesh, with the cells as VASP had relaxed them. The ions' part of κ is VASP's, with Born charges from a finite field at one k-point. The spectrum is VASP's, of independent electrons on a 3×3×3 mesh, with the empty bands raised by HSE06's shift. Tauc's line is fitted where α is 30,000 to 200,000 per cm, and no gap is given where it ends well below the cells' lowest transitions. The index is at 633 nm, from our DFT code's ε∞, with that spectrum's dispersion.", "check_against_measurements": {"summary": "Against measurements on dense films and bulk glasses of oxides and oxynitrides, this method's mean error, and its root-mean-square error in a change, were: density 1% low and 5% (45 cases); Young's modulus 18% low and 21% (29 cases); index 1% high and 3% (34 cases); dielectric constant κ 3% low and 37% (76 cases); Tauc gap 13% low and 23% (31 cases, and 1 with no value). Over amorphous materials of all sorts, they were 1% high and 2% for 50 bond lengths, and 1% high and 13% for 53 coordination numbers. No formation energy or thermal conductivity was compared. Those cases had ε∞ from VASP's finite field at one k-point, so the index and κ with our DFT code's ε∞ haven't been compared with measurements.", "properties": {"density": {"bar": "met", "least_change_taken_as_resolved": "12%"}, "Young's modulus": {"bar": "missed, with an error in a change of 21% (23% among films), against a bar of 11% and 64% for predicting no change", "least_change_taken_as_resolved": "26%"}, "refractive index": {"bar": "missed, with an error in a change of 4.1% among films, against a bar of 3.5% and 19% for predicting no change", "least_change_taken_as_resolved": "7%"}, "dielectric constant κ": {"bar": "missed, with an error in a change of 37% (45% among films), against a bar of 15% and 90% for predicting no change", "least_change_taken_as_resolved": "57%"}, "mean bond length": {"bar": "missed, with an error in a change of 2.7% among films, against a bar of 2% and 22% for predicting no change", "least_change_taken_as_resolved": "4%"}, "mean coordination number": {"bar": "missed, with an error in a change of 13% (15% among films), against a bar of 10% and 69% for predicting no change", "least_change_taken_as_resolved": "17%"}}}, "density_g_per_cm3": {"mean": 6.883, "standard_error": 0.027, "cells": 6}, "youngs_modulus_gpa": {"mean": 105.116, "standard_error": 2.698, "cells": 6}, "refractive_index": {"mean": 2.04, "standard_error": 0.006, "cells": 4}, "static_dielectric_constant": {"mean": 14.913, "standard_error": 0.322, "cells": 4}, "mean_coordination": {"mean": 4.744, "standard_error": 0.043, "cells": 6}, "mean_bond_length_angstrom": {"mean": 2.013, "standard_error": 0.006, "cells": 6}, "formation_energy_ev_per_atom": {"mean": -2.353, "standard_error": 0.003, "cells": 6}, "reuss_lower_bound_on_youngs_modulus_gpa": 98.364, "neighbours": {"Ga": {"O": {"number": 4.333, "median_distance_angstrom": 1.869}}, "Hf": {"O": {"number": 5.944, "median_distance_angstrom": 2.089}}, "O": {"Ga": {"number": 0.304, "median_distance_angstrom": 1.869}, "Hf": {"number": 1.251, "median_distance_angstrom": 2.089}, "Zn": {"number": 2.023, "median_distance_angstrom": 1.988}}, "Zn": {"O": {"number": 4.272, "median_distance_angstrom": 1.988}}}, "notes_on_the_results": {"remarks": ["HSE06's highest filled and lowest empty levels at Γ, which may be a defect's, lie 3.64, 3.60, 3.61, 3.70 eV apart in the cells. It puts the six levels on each side of the gap 1.26 eV further apart, on average, than r²SCAN does.", "No Tauc gap is given, since the fitted line ends below the cells' lowest transitions.", "The cells' own indices are 2.053, 2.037, 2.047, 2.024, and those cells' mean density is 6.868 g/cm³."]}, "run_times": ["r²SCAN response to a field in our DFT code, 4 runs (100 atoms): 30 to 51 s each on one H100."]}